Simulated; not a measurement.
{"formula": "La3BiO4Se3", "space_group": "Amm2", "property": "orbital make-up of the electronic states", "method": {"name": "r²SCAN, with Löwdin's projections of the states", "program": "our DFT code", "known_error": "In our tests on 61 crystals, our DFT code and VASP agreed within 0.05 eV on a centre and 1 point on a share nine times in ten, but another choice of orbitals often changes a share by 10 to 60% of itself, and typically moves a centre by 0.1 eV, or by 0.3 for an early metal's d and 0.7 for a metal's p."}, "notes": ["Our DFT code projects the states on free atoms' orbitals, made orthogonal by Löwdin's method, and our own script averages over energy, so counts and shares are approximate.", "A shell's centre is the mean energy of the middle 80% of its filled states, over all its element's atoms, and its marks are the means around their 10% and 90% points. Its count includes its share of the bonds, so a formally empty shell has one too.", "What a shell has below the lowest energy that is counted, as in the 2s bands of N, O and F, is left out, so its count can be short.", "Energies are from the valence-band top, and states are counted down to −12 eV, or −17 for Bi 6s. A shell may have gaps between its marks, so its centre is a mean and needn't be a level. Weight in a distant band can pull a mark far out, and the centre too.", "The shares of the highest filled and the lowest empty state are means over any states that are degenerate with them. Those within 0.3 eV can differ, since a flatter band nearby can outweigh that state.", "The rest of the states lies in shells that aren't named, such as most elements' outer s, or in no orbital, as between the atoms. Most metals' empty p shells aren't projected on, so their neighbours' counts and shares take in part of that weight.", "The d shell of La is wide enough to take in part of the neighbours' states, so its weight in the filled states can be too high.", "The f shell of La is empty in the free atom, so its count is mixed in from other states, and its weight in the filled states depends much on the projection.", "r²SCAN puts the empty f levels of La too low, so their share of the lowest empty states can be too high.", "These states are calculated without spin–orbit coupling, which would split Bi 6p and Se 4p.", "The remaining notes are on the crystal's structure and ground state.", "Without spin–orbit coupling, the gap in r²SCAN of a compound of Pb, Bi or Po can be far wider than the real one, as it is in PbTe and Bi₂Te₃.", "With spin–orbit coupling a gap in r²SCAN is usually too narrow, so it needn't be nearer the real one than the gap without."], "values": {"filled_shells": {"La 5d": {"electrons_per_atom": 1.3, "centre_eV": -3.28, "lower_mark_eV": -5.3, "upper_mark_eV": -1.4}, "La 4f": {"electrons_per_atom": 0.2, "centre_eV": -2.51, "lower_mark_eV": -4.0, "upper_mark_eV": -0.9}, "Bi 6s": {"electrons_per_atom": 1.8, "centre_eV": -9.43, "lower_mark_eV": -11.3, "upper_mark_eV": -1.9}, "Bi 6p": {"electrons_per_atom": 1.4, "centre_eV": -4.46, "lower_mark_eV": -5.1, "upper_mark_eV": -2.6}, "O 2p": {"electrons_per_atom": 4.8, "centre_eV": -3.24, "lower_mark_eV": -4.6, "upper_mark_eV": -2.1}, "Se 4p": {"electrons_per_atom": 4.5, "centre_eV": -2.05, "lower_mark_eV": -4.4, "upper_mark_eV": -0.6}}, "shares_within_0.3_eV_of_the_valence_band_top_percent": {"Se 4p": 85, "La 5d": 6, "O 2p": 3, "La 4f": 2, "the rest": 4}, "shares_within_0.3_eV_of_the_conduction_band_bottom_percent": {"Se 4p": 65, "La 5d": 10, "La 4f": 6, "Bi 6p": 5, "O 2p": 2, "the rest": 12}, "shares_of_the_highest_filled_state_percent": {"Se 4p": 89, "La 5d": 5, "La 4f": 3, "O 2p": 2, "the rest": 1}, "shares_of_the_lowest_empty_state_percent": {"Se 4p": 66, "La 5d": 11, "La 4f": 6, "O 2p": 1, "the rest": 15}}, "structure": {"cell": {"a": 8.495, "b": 4.069, "c": 13.265}, "sites": [["La", "2a", 0, 0, 0], ["La", "4c", 0.2378, 0, 0.3121], ["Bi", "2b", 0.5, 0, 0.9776], ["O", "2a", 0, 0, 0.4127], ["O", "2b", 0.5, 0, 0.3862], ["O", "4c", 0.2494, 0, 0.9084], ["Se", "2a", 0, 0, 0.6892], ["Se", "4c", 0.3534, 0, 0.6407]], "relaxed_in": "r²SCAN", "starting_structure": "a calculated one, made by putting other elements into a structure from the Materials Project or the Crystallography Open Database and relaxing it with the learned potential PET-OMat"}, "ground_state": {"method": "r²SCAN", "program": "our DFT code", "energy_above_hull_meV_per_atom": 25, "magnetic_order": "none"}, "run_times": {"this_property": ["Our DFT code, r²SCAN single point with density of states (11 atoms, 147 k-points, 1,372-point k-mesh for the density of states): 52 s on 16 vCPUs (AMD EPYC)."]}}